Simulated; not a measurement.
{"formula": "NaPb2VF8", "space_group": "P-1", "property": "refractive index and optical absorption", "method": {"name": "r²SCAN+U by independent particles, moved to HSE06's gap, without excitons, local fields, phonons or spin–orbit coupling", "program": "dft", "known_error": "We have no test on magnets, and in our tests on 54 other crystals with direct gaps over 1.2 eV, it missed the refractive index measured below the gap by 3% on average."}, "notes": ["In a magnet one shift for all transitions is crude, and those within an ion's own shell, which colour many such crystals, are missing. If p, d or f levels of Pb form a band edge, spin–orbit coupling mixes them, which can brighten a weak or forbidden transition, though not one that parity forbids, and can shrink the spread between polarisations.", "The onsets share the error of HSE06's gap. In our tests on 44 magnetic insulators of 3d metals, HSE06 missed the measured gap, mostly an edge of absorption, by 0.7 eV on average, and was usually too wide.", "The remaining notes are on the crystal's structure and ground state.", "In our tests on five chlorides and bromides, the gap in r²SCAN with a U was up to 1.5 eV too narrow. We have tested no fluoride, whose gap may be several eV too narrow.", "r²SCAN+U can choose the wrong magnetic order, or give one to a crystal that really has none."], "caution": "Some of these results are doubtful; see the notes after them.", "values": {"refractive_index_at_long_wavelengths": 1.65, "electronic_permittivity": 2.71, "refractive_index_at_589_nm": 1.67, "refractive_index_at_589_nm_by_polarisation": {"at 20° from a": 1.64, "at 22° from b": 1.67, "at 13° from c": 1.68}, "birefringence_at_long_wavelengths": 0.035, "birefringence_at_589_nm": 0.037, "abbe_number": 49, "onset_of_direct_absorption_at_1_per_μm_eV": 5.52, "onset_above_band_gap_eV": 1.87, "onset_of_direct_absorption_at_10_per_μm_eV": 7.14, "direct_absorption_at_589_nm_per_μm": 0, "efficiency_of_an_ideal_solar_cell_0.5_μm_thick_by_direct_absorption_percent": 0.0}, "structure": {"cell": {"a": 4.395, "b": 5.567, "c": 7.284, "alpha": 87.2, "beta": 88.56, "gamma": 89.35}, "sites": [["Na", "1a", 0, 0, 0], ["Pb", "2i", 0.3669, 0.5037, 0.7498], ["V", "1b", 0, 0, 0.5], ["F", "2i", 0.2152, 0.235, 0.3223], ["F", "2i", 0.2288, 0.0545, 0.7159], ["F", "2i", 0.252, 0.728, 0.4406], ["F", "2i", 0.274, 0.6693, 0.0453]], "relaxed_in": "r²SCAN+U (U = 1 eV on V)", "starting_structure": "a calculated one from the Alexandria database"}, "ground_state": {"method": "r²SCAN+U", "program": "dft", "energy_above_hull_meV_per_atom": 48, "magnetic_order": "antiferromagnetic"}, "notes_on_the_results": {"notes": ["Every transition is moved up by 1.75 eV, which makes the least direct gap 3.71 eV, as in HSE06. The band gap in HSE06 is 3.65 eV, and without phonons nothing is absorbed between the two.", "The transition across r²SCAN+U's least direct gap is forbidden or nearly so: its Kane energy 2|p|²/m is under 0.01 eV. No transition at that point up to 3.0 eV higher has a mean Kane energy of 1 eV.", "Direct absorption that is under 1 per μm, but can still matter in a thick piece, begins at the least direct gap of 3.71 eV.", "Some polarisation reaches 1 per μm at 4.97 eV, but from 4.99 to 5.32 eV none does, and only at 5.61 eV do they all. The first polarisation lies at 20° from a and the last at 28° from a, 32° apart. In between, the strongest absorption falls back to 0.00 per μm, at 5.09 eV.", "Up to 11 eV, the mean ε₂, smoothed by 0.1 eV, has a peak of 4.5 at 10.2 eV.", "A weaker band lies below the main absorption, and the onset at 1 per μm may be either's.", "The remaining notes are on the crystal's structure and ground state.", "The crystal's relaxation moved far from the starting structure.", "Against the structure on which the magnetic orders were first compared, the lowest one's relaxation strains the crystal by up to 2.9% and shifts atoms by up to 0.12 Å."]}, "run_times": {"this_property": ["HSE06 single point with band energies (24 atoms, 24 k-points, bands at 4 k-points, spin-polarised): 2.5 min on 16 vCPUs (Intel Xeon).", "r²SCAN+U single point with independent-particle optics (24 atoms, 120 k-points, 60-point k-mesh for the optics, 191 bands, k·p interpolation between the k-points, spin-polarised): 1.7 min on 16 vCPUs (Intel Xeon).", "r²SCAN+U single point with independent-particle optics (24 atoms, 120 k-points, 1 k-point for the optics, 45 empty bands, spin-polarised): 82 s on 16 vCPUs (Intel Xeon).", "Together these used 89 vCPU-minutes."]}}